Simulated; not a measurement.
{"formula": "LiO2", "space_group": "P2_1/c", "property": "effective masses", "method": {"name": "HSE06 without spin–orbit coupling or phonons, as the bare bands' conductivity masses, averaged over each edge's carriers at 300 K", "program": "dft"}, "notes": ["Coordinates of k are in the reciprocal axes of the conventional cell.", "The remaining notes are on the crystal's structure and ground state.", "r²SCAN can give a metal moments that are too large, or that the real one lacks, and can choose the wrong order."], "caution": "Some of these results are doubtful; see the notes after them.", "structure": {"cell": {"a": 4.551, "b": 4.819, "c": 6.295, "beta": 114.96}, "sites": [["Li", "4e", 0.2154, 0.1868, 0.2039], ["O", "4e", 0.0945, 0.723, 0.6546], ["O", "4e", 0.3243, 0.5875, 0.2008]], "relaxed_in": "r²SCAN", "starting_structure": "a guess, made by putting other elements into another crystal's structure, and relaxing or resizing it with learned potentials"}, "values": {"electron_mass_mₑ": 2.8, "electron_mass_in_the_lightest_direction_mₑ": 1.8, "electron_mass_in_the_heaviest_direction_mₑ": 4.2, "electron_density_of_states_mass_mₑ": 2.6, "effective_density_of_conduction_states_at_300_K_per_cm3": 1e+20, "hole_mass_mₑ": 4.3, "hole_mass_in_the_lightest_direction_mₑ": 3.1, "hole_mass_in_the_heaviest_direction_mₑ": 10, "hole_density_of_states_mass_mₑ": 3.4, "effective_density_of_valence_states_at_300_K_per_cm3": 1.6e+20}, "ground_state": {"method": "r²SCAN", "program": "dft", "energy_above_hull_meV_per_atom": 78, "magnetic_order": "ferromagnetic", "kind_of_order_is_decided_in_this_method": false}, "notes_on_the_results": {"notes": ["Electrons at 300 K, from the DFT code's levels in HSE06, without spin–orbit coupling, which isn't set up here for magnets. The sums are on a k-mesh of 4,096 points, which is filled where there are carriers. HSE06's levels were found at 530 distinct points, and give a gap of 1.70 eV. The electrons lie in two valleys near k = (0.5, 0.43, 0).", "Over all their valleys, the conductivity mass is 1.76 mₑ at 30° from the normal to the ab plane, 3.50 along b and 4.23 at 30° from a, with a harmonic mean of 2.75. The density-of-states mass is 2.58 mₑ, and so the complexity factor is 0.9, which is that mass over the conductivity mass's harmonic mean in all three directions, both unrounded, to the power 3/2. Somewhere among the calculated states within 0.1 eV of the edge, the band meets the next of its spin.", "The electrons' edge is of the minority spin. The density-of-states mass is that of one band with both spins which would hold as many carriers. The masses are averaged over any magnetic domains, with the moments held in their order, which a real crystal may have lost at 300 K.", "These values aren't quite converged: between two k-meshes the masses differ by up to 13%, and the complexity factors by up to 5%.", "Holes at 300 K, from the DFT code's levels in HSE06, without spin–orbit coupling, which isn't set up here for magnets. The sums are on a k-mesh of 960 points, which is filled where there are carriers. HSE06's levels were found at 177 distinct points, and give a gap of 1.70 eV. The holes lie in one valley at Γ.", "Over all their valleys, the conductivity mass is 3.13 mₑ along b, 3.52 at 11° from a and 10.0 at 11° from the normal to the ab plane, with a harmonic mean of 4.26. The density-of-states mass is 3.41 mₑ, and so the complexity factor is 0.7, which is that mass over the conductivity mass's harmonic mean in all three directions, both unrounded, to the power 3/2. Among the calculated states within 0.1 eV of the edge, the next band of its spin lies at least 0.04 eV lower at the same wavevector.", "The holes' edge is of the minority spin. The density-of-states mass is that of one band with both spins which would hold as many carriers. The masses are averaged over any magnetic domains, with the moments held in their order, which a real crystal may have lost at 300 K.", "Real carriers in bands so narrow often hop as small polarons, which are left out.", "The remaining notes are on the crystal's structure and ground state.", "The crystal's relaxation moved far from the starting structure.", "Another structure of this formula, one from the Materials Project in space group Pnnm, lies 38 meV per atom below the crystal.", "The magnetic order is undecided, since the lowest states are too close to rank with confidence.", "The gap depends on the order: in r²SCAN and on the same k-points, another state, with opposed spins and no net moment, has a gap of 0.31 eV.", "The crystal's O₂ or O₃ groups have unpaired electrons, which r²SCAN spreads into a band. The superoxides of K, Rb and Cs are really insulators (Kováčik et al., 2012, arXiv:1206.1423), and this crystal may well be one too."], "on_the_method": {"known_error": "We have no test on magnets or on bands so narrow, and in our tests on 15 crystals without moments and with gaps over 1 eV, HSE06's electron masses were typically 10% from the measured ones, while holes' are less sure."}}, "run_times": {"this_property": ["HSE06 single point with band energies, 36 runs (12 atoms, 126 k-points, spin-polarised): from 2.4 min (bands at 4 k-points) to 15 min (bands at 26 k-points) on 16 vCPUs, summing to 4.0 h."]}}